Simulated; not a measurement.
{"formula": "Ga3AlN4", "space_group": "Pm", "property": "lattice thermal conductivity", "of": {"temperature_K": 300}, "method": {"name": "the phonons' Boltzmann equation with three-phonon, four-phonon and isotope scattering, and wave-like tunnelling between branches, on forces from r²SCAN", "program": "The DFT code, phono3py 4.13 and FourPhonon 1.3, with our own scripts for the force constants", "known_error": "In our test of r²SCAN near 300 K on 44 crystals that are bonded in three dimensions, it lay typically 13% above single crystals' measured values and 50% above polycrystals', and one in ten was off by a factor of 2."}, "notes": ["Ga and Al are ordered here on sites with like surroundings, over which a real sample may mix them at random. The conductivity is the ordered model's. Scattering by disorder is left out, so the disordered alloy's may be several times lower, above all where it mixes unlike masses.", "The conductivity is a mean over directions, for the perfect lattice as it is at 0 K, whether or not that survives to this temperature.", "The force constants were fitted to the forces in 178 randomly displaced supercells, with Born charges found by perturbation theory with r²SCAN.", "The strongest bonds set the cubic forces' share, which says little of a loosely held atom.", "The carriers' medians are weighted by the heat that each mode carries, and that of the free path needn't be the product of the other two. These medians follow whichever modes still carry the heat, so more scattering can raise them.", "Branches are counted from the lowest at each wavevector.", "The phonons' mesh has 1,377 wavevectors, and a listed mode's share of the heat is that of all its equivalent wavevectors together. The modes nearest Γ also stand for the longer waves that the mesh misses, so their shares, and those of the lowest frequencies, depend on the mesh.", "The grains' walls are taken to scatter every phonon.", "Wavevectors q are in the reciprocal axes of the conventional cell.", "The remaining notes are on the crystal's structure and ground state.", "The gap in r²SCAN is typically 20 to 30% too narrow, by our tests."], "structure": {"cell": {"a": 5.139, "b": 3.163, "c": 5.477, "beta": 90.04}, "sites": [["Ga", "1a", 0, 0, 0], ["Ga", "1a", 0.4994, 0, 0.6653], ["Ga", "1b", 0.0001, 0.5, 0.4964], ["Al", "1b", 0.4987, 0.5, 0.1642], ["N", "1a", 0.3819, 0, 0.0055], ["N", "1a", 0.879, 0, 0.6653], ["N", "1b", 0.3798, 0.5, 0.4909], ["N", "1b", 0.8675, 0.5, 0.1642]], "relaxed_in": "r²SCAN", "starting_structure": "a calculated one from the Materials Project"}, "values": {"conductivity_W_per_m_K": 140, "conductivity_by_axis_W_per_m_K": {"a": 130, "b": 160, "c": 130}, "isotopically_pure_conductivity_W_per_m_K": 150, "conductivity_in_100_nm_grains_W_per_m_K": 33, "lattice_thermal_diffusivity_mm2_per_s": 56, "isochoric_heat_capacity_MJ_per_m3_K": 2.52, "heat_carriers": {"median_free_path_nm": 610, "median_speed_km_per_s": 4.3, "median_lifetime_ps": 130, "percent_of_heat_capacity_that_carries_half_the_heat": 0.9}, "frequency_below_which_heat_is_carried_cm-1": {"50%": 91, "90%": 188}, "percent_of_heat_by_frequency_cm-1": {"0 to 50": 17, "50 to 75": 24, "75 to 100": 15, "100 to 125": 14, "125 to 150": 10, "150 to 175": 7, "175 to 200": 3, "200 to 225": 2, "225 to 250": 2, "over 250": 5}, "percent_of_heat_by_branch": {"1": 30, "2": 30, "3": 27, "4": 3, "5": 2, "6": 2, "7 to 24": 7}, "modes_that_carry_the_most_heat": [{"branch": 3, "at": "q = (0, 1/17, 0)", "equivalent_wavevectors": 2, "frequency_cm-1": 51, "speed_km_per_s": 8.0, "lifetime_ps": 570, "percent_of_heat": 2.9}, {"branch": 3, "at": "q = (0, 0, 1/9)", "equivalent_wavevectors": 2, "frequency_cm-1": 54, "speed_km_per_s": 8.0, "lifetime_ps": 420, "percent_of_heat": 2.4}, {"branch": 3, "at": "q = (0, 1/17, 1/9)", "equivalent_wavevectors": 4, "frequency_cm-1": 74, "speed_km_per_s": 7.8, "lifetime_ps": 260, "percent_of_heat": 2.4}, {"branch": 3, "at": "q = (1/9, 1/17, 0)", "equivalent_wavevectors": 4, "frequency_cm-1": 74, "speed_km_per_s": 7.6, "lifetime_ps": 230, "percent_of_heat": 2.1}, {"branch": 2, "at": "q = (0, 1/17, 0)", "equivalent_wavevectors": 2, "frequency_cm-1": 29, "speed_km_per_s": 4.7, "lifetime_ps": 1200, "percent_of_heat": 2.1}, {"branch": 2, "at": "q = (0, 0, 1/9)", "equivalent_wavevectors": 2, "frequency_cm-1": 31, "speed_km_per_s": 4.5, "lifetime_ps": 1000, "percent_of_heat": 1.9}, {"branch": 2, "at": "q = (1/9, 0, 0)", "equivalent_wavevectors": 2, "frequency_cm-1": 31, "speed_km_per_s": 4.2, "lifetime_ps": 1000, "percent_of_heat": 1.7}, {"branch": 2, "at": "q = (0, 1/17, 1/9)", "equivalent_wavevectors": 4, "frequency_cm-1": 43, "speed_km_per_s": 4.5, "lifetime_ps": 510, "percent_of_heat": 1.6}], "heat_capacity_weighted_anharmonic_linewidth_percent_of_frequency": 0.3, "cubic_forces_at_classical_thermal_displacements_percent_of_harmonic": 14, "four_phonon_percent_of_heat_carrying_phonons_scattering": 3, "tunnelling_percent_of_conductivity": 0}, "ground_state": {"method": "r²SCAN", "program": "dft", "energy_above_hull_meV_per_atom": 4, "magnetic_order": "none"}, "notes_on_the_results": {"notes": ["The conductivity would be 3% higher without four-phonon scattering, and 2% lower in the relaxation-time approximation.", "Our own correction for the longest sound waves, which phono3py's mesh samples poorly, gives 13% of the conductivity.", "A separate calculation of its harmonic spectrum, by frozen waves, found no imaginary mode at its own wavevectors.", "The remaining notes are on the crystal's structure and ground state.", "An estimate puts this formula's other structure higher. It rests on a stored DFT result in the DFT code's r²SCAN."]}, "run_times": {"this_property": ["Drawing of randomly displaced supercells: 1 s on 4 vCPUs (AMD EPYC).", "r²SCAN single point, 181 runs: from 3 s (24 atoms, 2×2×2 k-mesh) to 42 s (40 atoms, 3×3×3 k-mesh) on 4 vCPUs, summing to 34 min.", "r²SCAN single point (32 atoms, 12 k-points): 3 s on one H100 GPU.", "r²SCAN DFPT permittivity and Born charges with their ground state (8 atoms, 168 k-points, further k-points of its own for the field's response): 1.9 min on 4 vCPUs (AMD EPYC 7571).", "phono3py and FourPhonon, phonon Boltzmann transport with three-phonon scattering and randomly sampled four-phonon processes, after a fit of force constants to given forces (8 atoms, 1,377 three-phonon q-points): 6.5 min on 16 vCPUs (AMD EPYC).", "Together these used 4.1 vCPU-hours and 3 s of an H100."]}}